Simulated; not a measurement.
{"formula": "LiBa4Pa3S12", "space_group": "Im-3m", "property": "orbital make-up of the electronic states", "method": {"name": "r²SCAN+rVV10, with Löwdin's projections of the states", "program": "our DFT code", "known_error": "In our tests on 61 crystals, our DFT code and VASP agreed within 0.05 eV on a centre and 1 point on a share nine times in ten, but another choice of orbitals often changes a share by 10 to 60% of itself, and typically moves a centre by 0.1 eV, or by 0.3 for an early metal's d and 0.7 for a metal's p."}, "notes": ["Our DFT code projects the states on free atoms' orbitals, made orthogonal by Löwdin's method, and our own script averages over energy, so counts and shares are approximate.", "A shell's centre is the mean energy of the middle 80% of its filled states, over all its element's atoms, and its marks are the means around their 10% and 90% points. Its count includes its share of the bonds, so a formally empty shell has one too.", "Energies are from the valence-band top, and states are counted down to −12 eV, or −17 for Ba 5p, Pa 6d and S 3p. A shell may have gaps between its marks, so its centre is a mean and needn't be a level. Weight in a distant band can pull a mark far out, and the centre too.", "In reality the 5f states of Pa are much changed by spin–orbit coupling and by correlation, which are left out, so their figures are only a rough guide.", "The shares of the highest filled and the lowest empty state are means over any states that are degenerate with them. Those within 0.3 eV can differ, since a flatter band nearby can outweigh that state.", "The rest of the states lies in shells that aren't named, such as most elements' outer s, or in no orbital, as between the atoms. Most metals' empty p shells aren't projected on, so their neighbours' counts and shares take in part of that weight.", "The empty d shell of Ba is projected on for the shares, and not for the counts.", "The d shells of Ba and Pa are wide enough to take in part of the neighbours' states, so their weight in the filled states can be too high.", "These states are calculated without spin–orbit coupling, which would split Ba 5p.", "The remaining notes are on the crystal's structure and ground state.", "Few compounds of Pa have been made, so a missing competing phase is likelier than usual.", "The gap in r²SCAN+rVV10 is typically 20 to 30% too narrow, by our tests.", "With spin–orbit coupling a gap in r²SCAN+rVV10 is usually too narrow, so it needn't be nearer the real one than the gap without."], "structure": {"cell": {"a": 10.348}, "sites": [["Li", "2a", 0, 0, 0], ["Ba", "8c", 0.25, 0.25, 0.25], ["Pa", "6b", 0, 0.5, 0.5], ["S", "12d", 0.25, 0, 0.5], ["S", "12e", 0.2536, 0, 0]], "relaxed_in": "r²SCAN+rVV10", "starting_structure": "a calculated one from the Alexandria database"}, "values": {"filled_shells": {"Ba 5p": {"electrons_per_atom": 6.0, "centre_eV": -13.1, "lower_mark_eV": -13.3, "upper_mark_eV": -12.8}, "Pa 6d": {"electrons_per_atom": 3.0, "centre_eV": null, "lower_mark_eV": null, "upper_mark_eV": -1.7}, "Pa 5f": {"electrons_per_atom": 1.8, "centre_eV": -1.45, "lower_mark_eV": -3.6, "upper_mark_eV": -0.4}, "S 3p": {"electrons_per_atom": 4.7, "centre_eV": -1.91, "lower_mark_eV": -3.4, "upper_mark_eV": -0.5}}, "shares_within_0.3_eV_of_the_valence_band_top_percent": {"S 3p": 85, "Pa 5f": 9, "Pa 6d": 2, "Ba 5d": 2, "the rest": 3}, "shares_within_0.3_eV_of_the_conduction_band_bottom_percent": {"Pa 5f": 89, "Pa 6d": 3, "Ba 5d": 3, "S 3p": 3, "the rest": 2}, "shares_of_the_highest_filled_state_percent": {"S 3p": 98, "Pa 6d": 1, "the rest": 1}, "shares_of_the_lowest_empty_state_percent": {"Pa 5f": 93, "Ba 5d": 2, "the rest": 6}}, "ground_state": {"method": "r²SCAN+rVV10", "program": "our DFT code", "energy_above_hull_meV_per_atom": 55, "magnetic_order": "none"}, "notes_on_the_results": {"notes": ["Part of Pa 6d lies far down, among the s bands, which pull its lower mark down to −12.0 eV, and can pull its centre too, which comes out at −4.68 eV, so neither is given as a value.", "The highest energy at which Ba 5p holds most of the states is −12.97 eV, and the next band begins 0.20 eV above that."]}, "run_times": {"this_property": ["Our DFT code, r²SCAN+rVV10 single point with density of states, 2 runs (20 atoms, 4×4×4 k-mesh, 8×8×8 k-mesh for the density of states): 21 to 42 s each on 16 vCPUs (Intel Xeon).", "Of these, the runs added for the analysis of the shells (methods run: r²SCAN+rVV10) used 5.6 vCPU-minutes.", "Of these, the runs added for the analysis of the band edges (methods run: r²SCAN+rVV10) used 11 vCPU-minutes.", "A calculation may also rest on runs that weren't added for it."]}}